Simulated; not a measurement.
{"defect": "interstitial F", "place": "1.3 Å into the amorphous Al₂O₃ from interface 1, amorphous In₃GaZn₂O₈ under amorphous Al₂O₃", "stack": "amorphous Al₂O₃ on amorphous In₃GaZn₂O₈", "series": ["an interstitial at one place by the interface (at atom O134) in a stack of amorphous Al₂O₃ on amorphous In₃GaZn₂O₈, by its element"], "model": "The clean cell has 270 atoms and is 11.0 × 11.0 Å in the plane. It repeats 15 Å of amorphous In₃GaZn₂O₈ and 12 Å of amorphous Al₂O₃, with no vacuum. The periodic stack has 15 Å of amorphous In₃GaZn₂O₈ and 12 Å of amorphous Al₂O₃, with two abrupt interfaces and no hydrogen. Both glasses were melted and quenched together, with walls to keep their cations from mixing, on the learned potential NEP89, and then annealed on the learned potential PET-MAD, while a restraint kept the layers from polarising along the normal. This one was chosen from 8 that r²SCAN relaxed, by their energies, gaps, built-in fields and odd coordinations. It was quenched as InGaZnO₄, and In then replaced half of the Ga, evenly in depth and on the sites with more neighbours. r²SCAN aged it by keeping whichever of 882 local disturbances lowered it, and relaxed its atoms and its period at a fixed area. The glass rearranged on that replacement, with atoms moving by up to 2.1 Å, so a site may have other neighbours than in the InGaZnO₄ stack. It is one model of many possible local structures.", "method": "Plane-wave PAW DFT in our DFT code, with waves that fade out about a cutoff of 510 eV and end at 561, the one k-point (¼, ¼, ¼) and 0.01 eV of Gaussian smearing. The meta-GGA r²SCAN and the screened hybrid HSE06 each relaxed all the atoms, at a fixed lattice. The learned potential PET-MAD, which knows no charge, relaxed 74 starts near this site and proposed 28 forms. Rough neutral single points, and then the relaxed states' orbitals, suggested which charges could be stable with the Fermi level between about -0.1 and 3.9 eV on HSE06's scale below. No charge past ±4 was tried, nor past ±2 in a cell that differs from the clean one only by an O atom or an added H. r²SCAN relaxed the likeliest forms, and some that were built by rule, with the charge +1, 0 or −1. In each charge that it held, it also relaxed any new form among the lowest two that another learned potential found from those forms and 32 or more distortions. That search had two rounds, whose starts and forms are counted together, repeats included. The second had more and other distortions, and handed up to twice as many forms to r²SCAN. HSE06 relaxed the lowest of them and further starts, with the charge +1, 0 or −1. Each charge's lowest state was then solved again, in every functional, with a free spin and a search for lower electronic states. A charge counts only if it stays at the defect. Its periodic images are removed by this study's own solution of Komsa and Pasquarello's model, with a Gaussian charge and a fitted dipole between layers of calculated permittivity, lined up at the far atoms. As a check, HSE06 relaxed each state again in a cell of twice the area, without that search. A layer's band edges are calculated apart, in the same functional on a k-mesh, and lined up by the potential at its inner atoms. They are the bulk material's, and lack a thin layer's confinement, though a monolayer's are those of the lone sheet. A crystal's have r²SCAN's shift from spin–orbit coupling, which nothing else has, and a glass's lie in the tails of its bands. No energy has vibrations or temperature.", "known_errors": "Against 10 measured levels of dangling bonds at Si and SiC under SiO₂, HSE06 was 0.58 eV off on average (28% of the gap). That failed our check, as it did no better between like cases than predicting no change. On Si its +1/0 levels were on average 0.31 eV too low (28%), and its 0/−1 levels 0.13 eV too high (12%). On SiC those of a C adatom over a second-layer C, which may not be the measured centre, were 2.01 eV too high (62%). Against 46 measured levels of main-group defects in bulk crystals, placed in the middle of such stacks' channels, HSE06 gave a value for 43, and was 0.13 eV off on average (7% of the gap). That missed our marks, but beat predicting no change between like cases. Against 24 measured levels of transition metals placed likewise, HSE06 was 0.18 eV off on average (13% of the gap). That passed our check. Against 9 measured levels in insulators, which are less surely assigned, HSE06 gave a value for 7, and was 0.54 eV off on average (8% of the insulator's calculated gap), mostly too low. That missed our marks, but beat predicting no change between like cases. Against 36 measured valence offsets at insulators, HSE06 was 0.73 eV off on average (36% of their size), mostly too low. That missed our marks, but beat predicting no change between like cases. HSE06's isotropic hyperfine couplings were a median of 22% from 9 measured ones. That missed our marks, but beat predicting no change between like cases. A 4×4 k-mesh moved r²SCAN's formation energies of seven defects by up to 0.03 eV (about 1%) in a stack on Si that is 12 Å wide, and a Si vacancy's by 0.18 eV (about 5%) in one of 11 Å. The search for forms had one round unless the method says two, and it can miss a lower one, above all in a glass. After one round, a harder search put some charge over 0.1 eV lower in r²SCAN in 18 of 70 random defects, by 0.55 eV on average (19% of those formation energies) and up to 1.3. After two, a third round did so in 8 of 50 others, by 0.47 eV on average (23% of those formation energies) and up to 1.0. A state with fewer than two unpaired electrons had our DFT code's light search for lower electronic states, and its standard one lowered none of 180 such states. In 139 defects, VASP's r²SCAN levels on the same structures differed by 0.02 eV on average (0.8% of the first layer's HSE06 gap).", "notes": ["In HSE06 these atoms have left their sites in the clean stack, by up to 2.1 Å: in charge +1, O106. The energies and levels of such a charge include that rearrangement.", "In charge +1 the atoms ended in different forms in HSE06 and r²SCAN, so part of their difference is one of structure.", "In HSE06's charge +1 the stack's own anions have bonded to each other (O106–O264), which takes two holes. A level that makes such a bond may be the stack's own, and the search reaches it beside only some defects.", "In HSE06's charge +1 the added atom has pushed one of the stack's own over 2 Å away. The place given is the added atom's, and the trap may lie several Å from it.", "The defect may have further levels in its own layer's wider gap, since a charge whose orbital lies in the bands of amorphous In₃GaZn₂O₈ can't be kept on it here.", "In charge +1 it lies 0.1 Å into the amorphous Al₂O₃ from interface 1, amorphous In₃GaZn₂O₈ under amorphous Al₂O₃.", "In HSE06 the valence band of amorphous Al₂O₃ reaches into the gap of amorphous In₃GaZn₂O₈, to 0.11 eV, so a level or a Fermi level under that lies in that band."], "conventions": "Edges, levels and orbitals count from each functional's own valence edge of amorphous In₃GaZn₂O₈, where that layer comes nearest to the defect. A formation energy has the Fermi level there, and exchanges atoms with F₂ molecules. Atoms keep their numbers in the clean stack. The near atoms' places count from the defect's centre, with z across the layers. Each is at its periodic image nearest that, so a bond may cross the cell's edge. An IAO charge is an atom's charge in our DFT code's intrinsic atomic orbitals. A distortion includes any shift of whole layers against each other, which so small a cell can exaggerate.", "band_edges_eV": {"HSE06": {"amorphous In₃GaZn₂O₈": {"valence": 0.0, "conduction": 2.26}, "amorphous Al₂O₃": {"valence": 0.11, "conduction": 5.55}}, "HISS": {"amorphous In₃GaZn₂O₈": {"valence": 0.0, "conduction": 3.19}, "amorphous Al₂O₃": {"valence": 0.02, "conduction": 6.53}}, "TASK": {"amorphous In₃GaZn₂O₈": {"valence": 0.0, "conduction": 2.07}, "amorphous Al₂O₃": {"valence": -0.01, "conduction": 6.11}}, "r²SCAN": {"amorphous In₃GaZn₂O₈": {"valence": 0.0, "conduction": 1.18}, "amorphous Al₂O₃": {"valence": 0.09, "conduction": 4.46}}}, "lowest held charges as the Fermi level rises through the gap of amorphous In₃GaZn₂O₈": {"HSE06": ["+1", "−1"], "HISS": ["+1", "−1"], "TASK": ["+1", "−1"], "r²SCAN": ["+1", "−1"]}, "charge_transition_levels": [{"charges": "+1/0", "eV": {"HSE06": 2.07, "HISS": 2.57, "TASK": 0.84, "r²SCAN": 0.78}, "against amorphous In₃GaZn₂O₈": {"in the gap": ["HSE06", "HISS", "TASK", "r²SCAN"]}, "in_HSE06": {"both_charges_can_be_the_lowest": false, "mass_weighted_distortion_angstrom_root_u": 18.5, "note": "The two charges differ in their bonds, so the distortion and any relaxation energy include that rebonding, which may have a barrier.", "from the edges of amorphous In₃GaZn₂O₈, eV": {"over_valence": 2.07, "under_conduction": 0.2}, "from the edges of amorphous Al₂O₃, eV": {"over_valence": 1.96, "under_conduction": 3.48}, "eV in a cell of twice the area": 2.08}}, {"charges": "+1/−1", "eV": {"HSE06": 1.6, "HISS": 2.08, "TASK": 0.41, "r²SCAN": 0.56}, "against amorphous In₃GaZn₂O₈": {"in the gap": ["HSE06", "HISS", "TASK", "r²SCAN"]}, "in_HSE06": {"both_charges_can_be_the_lowest": true, "mass_weighted_distortion_angstrom_root_u": 20.0, "note": "The two charges differ in their bonds, so the distortion and any relaxation energy include that rebonding, which may have a barrier.", "from the edges of amorphous In₃GaZn₂O₈, eV": {"over_valence": 1.6, "under_conduction": 0.66}, "from the edges of amorphous Al₂O₃, eV": {"over_valence": 1.5, "under_conduction": 3.94}, "eV in a cell of twice the area": 1.56}}, {"charges": "0/−1", "eV": {"HSE06": 1.14, "HISS": 1.58, "TASK": -0.01, "r²SCAN": 0.34}, "against amorphous In₃GaZn₂O₈": {"in the gap": ["HSE06", "HISS", "r²SCAN"], "under the valence edge": ["TASK"]}, "in_HSE06": {"both_charges_can_be_the_lowest": false, "mass_weighted_distortion_angstrom_root_u": 19.7, "note": "The two charges differ in their bonds, so the distortion and any relaxation energy include that rebonding, which may have a barrier.", "from the edges of amorphous In₃GaZn₂O₈, eV": {"over_valence": 1.14, "under_conduction": 1.12}, "from the edges of amorphous Al₂O₃, eV": {"over_valence": 1.03, "under_conduction": 4.41}, "at the fixed atoms of charge 0": {"vertical_level_eV": 2.97, "relaxation_energy_eV": 1.83}, "eV in a cell of twice the area": 1.04}}], "U = E(q+1) + E(q−1) − 2E(q), in eV, by q": {"0": {"HSE06": -0.93, "HISS": -0.99, "TASK": -0.85, "r²SCAN": -0.44}}, "charge_states": [{"charge": "+1", "formation_energy_eV": {"HSE06": -2.59, "HISS": -3.2, "r²SCAN": -1.74}, "in_HSE06": {"net_spin_moment_mu_B": 0, "atoms": [{"atom": "F271", "bonds_angstrom": {"Al179": 1.737, "In25": 2.265}, "bond_angles_degrees": [165.6], "iao_charge": -0.51}, {"atom": "Zn44", "bonds_angstrom": {"O138": 1.883, "O193": 1.901, "O74": 2.11, "O104": 2.125}, "bond_angles_degrees": [88.2, 88.8, 96.6, 104.5, 108.5, 151.7], "iao_charge": 1.51, "iao_charge_in_the_clean_stack": 1.52}, {"atom": "O264", "bonds_angstrom": {"O106": 1.449, "Al178": 1.917, "In14": 2.141}, "bond_angles_degrees": [105.3, 107.5, 128.6], "iao_charge": -0.45, "iao_charge_in_the_clean_stack": -1.0}, {"atom": "O106", "bonds_angstrom": {"O264": 1.449, "Ga11": 1.929, "In25": 2.332}, "bond_angles_degrees": [98.6, 112.4, 117.7], "iao_charge": -0.45, "iao_charge_in_the_clean_stack": -0.85}, {"atom": "Al179", "bonds_angstrom": {"O112": 1.73, "F271": 1.737, "O216": 1.776, "O62": 1.786}, "bond_angles_degrees": [90.4, 104.7, 106.1, 111.8, 118.6, 121.6], "iao_charge": 1.32, "iao_charge_in_the_clean_stack": 1.27}, {"atom": "O134", "bonds_angstrom": {"Al149": 1.761, "Al182": 1.802, "Al171": 2.038}, "bond_angles_degrees": [91.5, 115.2, 132.0], "iao_charge": -0.89, "iao_charge_in_the_clean_stack": -0.89}, {"atom": "Al150", "bonds_angstrom": {"O234": 1.773, "O270": 1.786, "O219": 1.86, "O236": 1.865, "O233": 1.907}, "iao_charge": 1.32, "iao_charge_in_the_clean_stack": 1.28}, {"atom": "O199", "bonds_angstrom": {"Al183": 1.77, "Al145": 1.859, "Al178": 1.952}, "bond_angles_degrees": [88.7, 130.8, 136.5], "iao_charge": -0.9, "iao_charge_in_the_clean_stack": -0.89}], "new_bonds_angstrom": {"In25–F271": 2.26, "Zn44–O104": 2.13, "O106–O264": 1.45, "O134–Al171": 2.04, "Al178–O199": 1.95, "Al179–F271": 1.74}, "broken_bonds_angstrom": {"Zn44–O264": 2.96, "O106–Al179": 3.89, "O134–Al179": 2.62, "Al150–O199": 2.88}, "largest_move_of_a_host_atom_angstrom": {"within 5 Å": 2.08, "beyond": 0.33}, "included_correction_for_periodic_images_eV": 0.02, "near_atoms_angstrom": {"O229": [1.01, -0.47, 0.72], "In25": [-0.24, -1.58, -0.7], "Al171": [0.41, 1.18, 1.24], "F271": [-1.53, 0.19, -1.24], "O134": [0.22, 2.0, -0.62], "O205": [-1.29, 0.47, 1.68], "O122": [-1.37, -2.19, 0.97], "O117": [0.54, -1.09, -2.58], "O204": [2.56, 0.35, -1.21], "Al172": [2.82, 0.08, 0.56], "Al149": [1.57, 1.71, -1.71], "Al183": [-1.34, -1.11, 2.36], "O82": [2.3, 1.78, 1.08], "Al179": [-2.14, 1.75, -1.71], "O210": [-0.51, 2.76, 1.67], "O106": [-2.31, -2.14, -1.61], "Al182": [-0.46, 3.52, 0.07], "O62": [-2.17, 3.13, -0.58], "Al178": [-3.18, -2.29, 0.93], "Ga11": [-3.65, -0.76, -1.69], "O112": [-1.52, 2.0, -3.31], "O216": [-3.8, 1.1, -1.74], "O199": [-3.02, -1.53, 2.72], "O264": [-3.03, -3.1, -0.8], "O193": [-4.28, -1.38, -3.29], "In14": [-2.3, -5.05, -1.31], "Al145": [-4.33, -0.96, 3.92], "Zn44": [-3.91, -3.21, -3.63], "O234": [-1.47, -3.42, 5.08], "O270": [-2.6, -5.08, 3.34], "Al150": [-3.1, -3.81, 4.49], "O138": [-3.31, -4.91, -3.08], "O219": [-3.73, -2.2, 5.19], "O104": [-3.44, -3.44, -5.69], "O74": [5.2, -4.06, -4.03], "O233": [-4.93, -4.28, 4.24], "O236": [-3.27, -4.81, 6.06]}}, "change of HSE06's formation energy in a cell of twice the area, eV": 0.0, "higher_forms_without_the_electronic_search": {"r²SCAN": [{"eV_higher": 0.83, "net_spin_moment_mu_B": 0, "new_bonds_angstrom": {"Ga11–O264": 2.04, "Ga11–F271": 2.17, "In25–F271": 2.2, "Zn43–O106": 1.92, "Zn44–O104": 2.05, "Zn44–O106": 1.91, "O106–O193": 1.53, "Al179–F271": 1.85}, "broken_bonds_angstrom": {"In25–O106": 4.53, "Zn43–O193": 2.9, "Zn44–O193": 2.62, "Zn44–O264": 2.77, "O106–Al179": 3.93}}, {"eV_higher": 0.89, "net_spin_moment_mu_B": 0, "new_bonds_angstrom": {"Ga11–F271": 2.06, "In25–F271": 2.32, "Zn44–O106": 2.19, "O106–Al178": 1.89, "O106–O264": 1.55, "Al179–F271": 1.88}, "broken_bonds_angstrom": {"Ga11–O106": 2.86, "In25–O106": 4.37, "Zn44–O264": 2.45, "O106–Al179": 5.5}}, {"eV_higher": 1.03, "net_spin_moment_mu_B": 0, "new_bonds_angstrom": {"In31–O218": 2.27, "O112–O134": 1.48, "O115–Al182": 1.88, "Al149–F271": 1.88, "Al171–F271": 1.92}, "broken_bonds_angstrom": {"O112–Al179": 2.53, "O134–Al182": 3.5}}, {"eV_higher": 1.06, "net_spin_moment_mu_B": 0, "new_bonds_angstrom": {"In25–O264": 2.42, "In25–F271": 2.26, "Al171–F271": 1.78, "Al188–O229": 1.9, "O221–O229": 1.53}, "broken_bonds_angstrom": {"In25–O229": 4.19, "Al184–O200": 2.52}}]}}, {"charge": "0", "formation_energy_eV": {"HSE06": -0.53, "HISS": -0.62, "r²SCAN": -0.95}, "in_HSE06": {"net_spin_moment_mu_B": 1, "atoms": [{"atom": "F271", "bonds_angstrom": {"Al171": 1.787, "In25": 2.187}, "bond_angles_degrees": [153.2], "iao_charge": -0.5}, {"atom": "O229", "bonds_angstrom": {"Al171": 1.9, "Al188": 1.905, "Al172": 1.926}, "bond_angles_degrees": [94.1, 98.0, 125.2], "iao_charge": -0.59, "iao_charge_in_the_clean_stack": -0.86}, {"atom": "O221", "bonds_angstrom": {"Al184": 1.853, "Al176": 1.889, "Al188": 1.958}, "bond_angles_degrees": [97.0, 100.5, 159.9], "iao_charge": -0.72, "iao_charge_in_the_clean_stack": -0.89}, {"atom": "In25", "bonds_angstrom": {"O106": 2.08, "O117": 2.111, "O225": 2.137, "O122": 2.176, "F271": 2.187, "O264": 2.408}, "iao_charge": 1.33, "iao_charge_in_the_clean_stack": 1.31}], "new_bonds_angstrom": {"In25–O264": 2.41, "In25–F271": 2.19, "Al171–F271": 1.79, "Al188–O229": 1.9}, "broken_bonds_angstrom": {"In25–O229": 3.72}, "largest_move_of_a_host_atom_angstrom": {"within 5 Å": 1.06, "beyond": 0.18}, "hirshfeld_spins": {"O229": 0.57, "O221": 0.33}, "hyperfine_couplings_MHz": [{"atom": "O229", "isotope": "O-17", "isotropic": -40.2, "principal_values": [-246.5, 62.7, 63.2]}, {"atom": "F271", "isotope": "F-19", "isotropic": 77.0, "principal_values": [1.9, 3.6, 225.6]}, {"atom": "O221", "isotope": "O-17", "isotropic": -58.7, "principal_values": [-181.2, 2.2, 3.0]}, {"atom": "Al188", "isotope": "Al-27", "isotropic": -29.4, "principal_values": [-31.3, -30.7, -26.1]}], "included_correction_for_periodic_images_eV": 0.0, "near_atoms_angstrom": {"F271": [0.0, 0.0, 0.0], "Al171": [0.35, 0.88, 1.51], "In25": [-0.76, -1.71, -1.13], "O229": [1.51, -0.62, 1.6], "O134": [-0.08, 2.13, -1.29], "O205": [-1.38, 0.29, 2.12], "O204": [2.36, 0.21, -1.12], "O106": [-1.85, -0.09, -1.86], "O122": [-1.63, -2.09, 0.83], "Al149": [1.5, 1.61, -1.81], "O210": [-0.54, 2.48, 1.43], "Al172": [2.97, 0.11, 0.58], "O82": [2.25, 1.76, 1.05], "O117": [0.49, -1.27, -2.77], "Al179": [-1.94, 1.75, -1.82], "Al183": [-1.53, -1.38, 2.44], "Al182": [-0.47, 3.37, -0.1], "Al188": [1.45, -0.73, 3.5], "O225": [0.02, -3.69, -1.19], "O221": [3.13, 0.07, 2.86], "O264": [-2.81, -2.97, -1.32], "Al176": [2.63, 1.87, 3.13], "Al184": [4.19, -1.44, 2.73]}}, "change of HSE06's formation energy in a cell of twice the area, eV": 0.02, "higher_forms_without_the_electronic_search": {"HSE06": [{"eV_higher": 0.21, "net_spin_moment_mu_B": 1, "new_bonds_angstrom": {"In25–F271": 2.22, "Al179–F271": 1.75}, "broken_bonds_angstrom": {"O106–Al179": 3.53}}], "r²SCAN": [{"eV_higher": 0.14, "net_spin_moment_mu_B": 1, "new_bonds_angstrom": {"In25–F271": 2.21, "Al179–F271": 1.76}, "broken_bonds_angstrom": {"O106–Al179": 3.54}}]}}, {"charge": "−1", "formation_energy_eV": {"HSE06": 0.61, "HISS": 0.96, "r²SCAN": -0.61}, "in_HSE06": {"net_spin_moment_mu_B": 0, "atoms": [{"atom": "F271", "bonds_angstrom": {"Al178": 1.734, "Al183": 1.876}, "bond_angles_degrees": [138.5], "iao_charge": -0.5}, {"atom": "O97", "bonds_angstrom": {"Al165": 1.8, "Al170": 1.814, "In9": 2.177}, "bond_angles_degrees": [105.0, 114.2, 131.6], "iao_charge": -0.88, "iao_charge_in_the_clean_stack": -0.86}, {"atom": "Al187", "bonds_angstrom": {"O99": 1.76, "O92": 1.771, "O251": 1.809, "O249": 1.905}, "bond_angles_degrees": [90.3, 94.6, 105.2, 114.8, 116.8, 124.3], "iao_charge": 1.33, "iao_charge_in_the_clean_stack": 1.33}, {"atom": "O122", "bonds_angstrom": {"Al183": 1.807, "Al146": 1.836, "In25": 2.154}, "bond_angles_degrees": [98.3, 105.9, 155.7], "iao_charge": -0.88, "iao_charge_in_the_clean_stack": -0.89}, {"atom": "Al178", "bonds_angstrom": {"O264": 1.715, "F271": 1.734, "O262": 1.749, "O101": 1.795}, "bond_angles_degrees": [85.3, 99.7, 102.4, 106.2, 113.6, 140.2], "iao_charge": 1.37, "iao_charge_in_the_clean_stack": 1.33}, {"atom": "Al165", "bonds_angstrom": {"O212": 1.767, "O97": 1.8, "O244": 1.812, "O251": 1.873}, "bond_angles_degrees": [88.4, 98.0, 105.5, 117.2, 119.6, 124.8], "iao_charge": 1.37, "iao_charge_in_the_clean_stack": 1.35}, {"atom": "O222", "bonds_angstrom": {"Al177": 1.699, "Al162": 1.758}, "bond_angles_degrees": [128.7], "iao_charge": -0.93, "iao_charge_in_the_clean_stack": -0.91}], "new_bonds_angstrom": {"O122–Al146": 1.84, "Al178–F271": 1.73, "Al183–F271": 1.88}, "broken_bonds_angstrom": {"O97–Al187": 2.46, "O122–Al178": 3.45, "Al165–O222": 2.56}, "largest_move_of_a_host_atom_angstrom": {"within 5 Å": 1.14, "beyond": 0.34}, "included_correction_for_periodic_images_eV": 0.08, "near_atoms_angstrom": {"O229": [1.01, -0.39, 0.66], "In25": [-0.28, -1.47, -0.71], "Al171": [0.36, 1.05, 1.44], "O134": [-0.04, 2.0, -0.9], "O106": [-1.79, -0.16, -1.4], "O205": [-1.29, 0.24, 1.87], "Al172": [2.79, 0.15, 0.51], "O204": [2.53, 0.42, -1.25], "Al149": [1.48, 1.74, -1.77], "O117": [0.58, -1.06, -2.63], "O122": [-0.6, -2.62, 1.08], "Al179": [-1.91, 1.66, -1.62], "O82": [2.2, 1.82, 1.11], "Al183": [-1.44, -1.52, 2.24], "O210": [-0.6, 2.59, 1.59], "F271": [-2.73, -1.46, 0.88], "Al182": [-0.53, 3.51, 0.05], "Al146": [0.1, -4.21, 0.5], "Al178": [-3.94, -2.5, 0.19], "O264": [-3.26, -3.11, -1.26], "O101": [-4.72, -0.98, -0.36], "O262": [-4.07, -3.69, 1.46], "O212": [0.33, 2.11, 5.72], "O251": [-1.31, -0.37, 6.75], "Al165": [-0.69, 1.38, 6.97], "Al162": [1.67, 3.22, 6.57], "O244": [-2.28, 2.24, 6.85], "Al187": [-1.08, -1.32, 8.26], "O249": [-2.39, -2.58, 7.69], "O222": [0.56, 3.41, 7.92], "O97": [-0.12, 0.92, 8.61], "O99": [0.35, -2.28, 8.62], "Al170": [1.6, 1.38, 8.96], "Al177": [-0.17, 4.83, 8.5], "O92": [-2.0, -0.8, 9.68], "In9": [-1.12, 0.95, 10.54]}}, "change of HSE06's formation energy in a cell of twice the area, eV": -0.09, "higher_forms_without_the_electronic_search": {"HSE06": [{"eV_higher": 0.05, "net_spin_moment_mu_B": 0, "new_bonds_angstrom": {"In25–O264": 2.48, "In25–F271": 2.15, "Al171–F271": 1.78, "Al188–O229": 1.86}, "broken_bonds_angstrom": {"In25–O229": 3.42, "O82–Al171": 2.42, "O97–Al187": 2.53, "Al165–O222": 2.71}}], "r²SCAN": [{"eV_higher": 0.07, "net_spin_moment_mu_B": 0, "new_bonds_angstrom": {"In25–O264": 2.48, "In25–F271": 2.16, "Al170–O222": 2.19, "Al171–F271": 1.79, "Al188–O229": 1.87}, "broken_bonds_angstrom": {"In25–O229": 3.42, "O82–Al171": 2.41, "O97–Al187": 2.56, "Al165–O222": 2.78}}, {"eV_higher": 0.12, "net_spin_moment_mu_B": 0, "new_bonds_angstrom": {"In31–O106": 2.38, "Al171–F271": 1.96, "Al179–F271": 1.89}, "broken_bonds_angstrom": {"O82–Al171": 2.74}}]}}], "agreement_of_the_functionals": {"formation_energies_of_one_sign": "2 of 3"}, "run_times": ["r²SCAN relaxation in our DFT code (270 atoms): 64 s on 16 vCPUs (AMD EPYC).", "search of the defect's forms with the learned potential PET-MAD, 2 runs (271 atoms): 331 to 668 s each on 16 vCPUs (AMD EPYC, Intel Xeon).", "r²SCAN single point with a search for lower states in our DFT code (270 atoms): 129 s on 16 vCPUs (AMD EPYC).", "r²SCAN rough single points on the proposed forms in our DFT code, 8 runs (271 atoms): 104 to 208 s each on 16 vCPUs (AMD EPYC 9755, Intel Xeon 6975P-C).", "r²SCAN relaxation in our DFT code, 17 runs (270 to 271 atoms): 12 to 29 s each on one H100.", "relaxations with a learned potential, and not DFT, 6 runs (271 atoms): 8 to 23 s each on one shared H100.", "r²SCAN single point with a search for lower states in our DFT code, 4 runs (271 atoms): 13 to 21 s each on one H100.", "HSE06 relaxation in our DFT code, 2 runs (270 to 540 atoms): 25 to 32 s each on one H200.", "HSE06 single point with a search for lower states in our DFT code (270 atoms): 598 s on 32 vCPUs (AMD EPYC).", "HSE06 relaxation in our DFT code, 8 runs (271 to 541 atoms): 19 to 89 s each on one H100.", "HSE06 single point with a search for lower states in our DFT code, 4 runs (271 atoms): 38 to 111 s each on one H100.", "HISS single point with a search for lower states in our DFT code, 3 runs (271 atoms): 54 to 59 s each on one H100.", "HISS single point with a search for lower states in our DFT code (270 atoms): 909 s on 32 vCPUs (Intel Xeon).", "TASK single point with a search for lower states in our DFT code, 3 runs (271 atoms): 13 to 16 s each on one H100.", "TASK single point with a search for lower states in our DFT code (270 atoms): 136 s on 16 vCPUs (AMD EPYC)."]}